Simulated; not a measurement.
{"formula": "SnN2F2", "space_group": "Cm", "property": "Bader charges", "method": {"name": "r²SCAN+rVV10, with Bader's analysis of the density", "program": "our DFT code", "known_error": "In our tests on over 100 crystals, our DFT code's and VASP's mean charges of an element differed by 0.01 e in the median, and by about 0.3 e at most, in perchlorates, where our DFT code's match a calculation with all the electrons."}, "notes": ["A Bader charge is not an oxidation state: in a salt it's usually smaller, and in an alloy it also counts how the atoms share the space.", "Our own script averages the atoms' charges, and gives any maximum of the density on a bond between two like atoms of a non-metal or metalloid to those atoms.", "The values leave out spin–orbit coupling.", "The remaining notes are on the crystal's structure and ground state.", "The gap in r²SCAN+rVV10 is typically 20 to 30% too narrow, by our tests."], "structure": {"cell": {"a": 7.47, "b": 3.851, "c": 7.587, "beta": 118.95}, "sites": [["Sn", "2a", 0, 0, 0], ["N", "2a", 0.0167, 0, 0.5605], ["N", "2a", 0.0981, 0, 0.4734], ["F", "2a", 0.3113, 0, 0.1459], ["F", "2a", 0.5353, 0, 0.8732]], "relaxed_in": "r²SCAN+rVV10", "starting_structure": "a calculated one from the Alexandria database"}, "values": {"mean_charges_e": {"Sn": 1.61, "N": -0.01, "F": -0.8}, "mean_basin_volumes_Å3": {"Sn": 23.5, "N": 18.3, "F": 16.8}}, "ground_state": {"method": "r²SCAN+rVV10", "program": "our DFT code", "energy_above_hull_meV_per_atom": 145, "magnetic_order": "none"}, "notes_on_the_results": {"notes": ["The remaining notes are on the crystal's structure and ground state.", "The crystal's relaxation began in space group P1 with 5 atoms in the primitive cell, and ended within 0.03 Å of the higher symmetry of space group Cm."]}, "run_times": {"this_property": ["Our DFT code, r²SCAN+rVV10 single point with Bader charges (5 atoms, 450 k-points): 32 s on 4 vCPUs (AMD EPYC)."]}}